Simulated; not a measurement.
{"formula": "Ba2MgGa3", "space_group": "Imm2", "property": "magnetic ground state among collinear orders", "method": {"name": "r²SCAN", "program": "dft", "known_error": "On metals with no moment on V to Ni or in an f shell in our tests, it told rightly whether a magnet has a net moment or is an antiferromagnet in 4 of 7, gave moments to 7 of 18 that have no magnetic order, and made weak magnets' moments several times too large. Its competing phases and elements may have used any of our builds. Put on one zero, their energies agreed within 0.13 meV per atom in nine of ten, but about one magnetic run in fifty ended in another state."}, "notes": ["The moments are spins alone, and a site's is that within a sphere whose radius is about 0.4 of its atom's shortest bond.", "A label such as Ga1 counts that element's sites, in the structure's order.", "The polarisation is averaged over about 0.1 eV."], "caution": "Some of these results are doubtful; see the notes after them.", "structure": {"cell": {"a": 4.393, "b": 5.043, "c": 16.4}, "sites": [["Ba", "2a", 0, 0, 0], ["Ba", "2b", 0, 0.5, 0.2691], ["Mg", "2a", 0, 0, 0.5944], ["Ga", "2a", 0, 0, 0.4204], ["Ga", "2b", 0, 0.5, 0.6801], ["Ga", "2b", 0, 0.5, 0.8407]], "relaxed_in": "r²SCAN", "starting_structure": "a calculated one from the Alexandria database"}, "values": {"magnetic_order": "ferrimagnetic", "kind_of_order_is_decided_in_this_method": false, "net_moment_μB_per_formula_unit": 0.03, "magnetisation_T": 0.002, "site_moments_μB": {"Ga1": -0.07, "Ga2": -0.03, "Ga3": 0.07}, "spin_polarisation_at_fermi_level_percent": 43, "list_of_orders": [{"order": "weak moments", "energy_meV_per_magnetic_atom": 0}, {"order": "no moments", "energy_meV_per_magnetic_atom": 13.2}]}, "ground_state": {"method": "r²SCAN", "program": "dft", "energy_above_hull_meV_per_atom": 62}, "notes_on_the_results": {"notes": ["A rougher run with slight opposed spins ended close enough in energy to parallel spins that those may not be the lowest, so the kind of order isn't decided.", "By their coarse meshes of k-points, the list's energies can be several meV off.", "Spins are opposed in all of the Ga1–Ga3 pairs at 2.56 Å. DFT often gives a metal weak moments that the real one lacks, so this one's may not be real.", "This is the lowest state found from seven collinear starts. The list's distances and energies, per magnetic atom, are from rougher runs with fewer k-points, on the structure relaxed from parallel spins. With the two compared states relaxed and with the full k-points, the best other state whose large spins aren't parallel, which has no moments, lies 11.7 meV per magnetic atom higher. One rougher run, whose opposed spins are slight within the atomic spheres, ended 4.5 meV per magnetic atom above parallel spins, and isn't counted among the other states. So parallel spins may lead by less or not at all. The atoms that count as magnetic here are 2/3 of the Ga."]}}